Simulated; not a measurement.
{"formula": "Lu3AlO6", "space_group": "Cmc2_1", "property": "point defect", "of": {"defect": "interstitial H"}, "method": {"name": "r²SCAN supercell at one k-point, searched from several starting structures in PBEsol, corrected for its size, and set against HSE06's band edges", "program": "VASP 6.6.1, with our DFT code for the band edges and the permittivity, and pydefect 0.10.1 for the correction", "known_error": "Hydrogen's levels were 0.07 eV from measured ones on average in eight semiconductors, though in wide gaps it came out deep where a shallow state is also seen; formation energies were 0.5 eV off for Schottky and Frenkel pairs, nearly all in halides, and a like calculation of neutral oxygen vacancies was 0.8 eV off."}, "notes": ["Charges from +1 to −1 were calculated, in a supercell of 80 atoms whose images lie 10.1 Å apart. There, at one mean-value k-point, away from Γ, VASP relaxed twelve defect structures with PBEsol, and then, with r²SCAN, the best at each charge that the defect held. A relaxation stops, often at its first step in the second functional, once it is predicted to gain under 4 meV more in the first or 8 meV in the second, and that gain is counted. One that runs out of steps may have up to 50 meV left. The size correction (after Kumagai and Oba) uses a static permittivity of 12.8 to 13.6 by axis.", "Only its likeliest places were calculated, so a lower one may have been missed. Only the nearest neighbours are listed, so longer bonds may be left out. HSE06 often makes so wide a gap too narrow, by a few tenths of an eV or, in the widest, by over 2 eV, so levels may lie further from one edge or both than is given, and one just inside the true gap may be missed. The edges' error also passes into the formation energies of charged states, and of those with a shallow or localised carrier.", "The remaining notes are on the crystal's structure and ground state.", "The gap in r²SCAN is typically 20 to 30% too narrow, by our tests."], "structure": {"cell": {"a": 8.642, "b": 10.806, "c": 5.269}, "sites": [["Lu", "4a", 0, 0.1023, 0], ["Lu", "8b", 0.192, 0.3947, 0.0486], ["Al", "4a", 0, 0.3049, 0.5818], ["O", "4a", 0, 0.2852, 0.2499], ["O", "4a", 0, 0.4572, 0.7091], ["O", "8b", 0.1553, 0.2367, 0.7508], ["O", "8b", 0.1609, 0.0178, 0.2749]], "relaxed_in": "r²SCAN", "starting_structure": "a calculated one from the Materials Project"}, "values": {"host_band_gap_eV": 5.79, "stable_charges": [1, -1], "transition_levels": [{"charges": "+1/-1", "above_valence_band_eV": 3.31, "below_conduction_band_eV": 2.48}], "formation_energy_with_fermi_level_at_valence_band_top_eV": {"+1": -1.41, "-1": 5.21}, "formation_energy_with_fermi_level_in_mid_gap_eV": 1.49, "growth_for_these_energies": {"favours_the_defect": "most", "chemical_potentials_from_elements_at_0_K_eV": {"H": -0.71}, "in_equilibrium_with": ["H₂ gas at 1000 K and 1 bar"]}}, "ground_state": {"method": "r²SCAN", "program": "our DFT code", "energy_above_hull_meV_per_atom": 30, "magnetic_order": "none"}, "notes_on_the_results": {"notes": ["Aligned by the mean electrostatic potential, HSE06's valence-band top lies 0.89 eV below r²SCAN's, and its conduction-band bottom 0.22 eV above r²SCAN's, whose gap is 4.67 eV with the supercell's settings. Unless it is said below, a deep level stays put while those edges move, so its depth changes by that edge's shift.", "The level (+1/−1) takes more than one electron at once (negative U), and there the charge 0 lies 1.27 eV higher.", "At a charge of +1, it has 2 O at 1.12 to 1.31 Å. At a charge of −1, it has 1 Al at 1.73 Å and 2 Lu at 2.03 to 2.13 Å.", "With the Fermi level at the valence-band top, the formation energy is 3.18 eV at a charge of 0. By these runs that charge is never stable.", "H₂ is taken as no richer than at 1000 K and 1 bar, and all else is at 0 K. Steam and hydrogen's other gaseous compounds are counted only as solids at 0 K, so in a crystal that hydrogen reduces easily the true formation energy is higher. With the Fermi level less than 1.41 eV above the valence-band top, or less than 0.58 eV below the conduction-band bottom, its energy is below zero, so it would form until it had pushed the Fermi level back."]}, "run_times": {"this_property": ["Our DFT code, r²SCAN single point (20 atoms, 48 k-points): 12 s on 4 vCPUs (AMD EPYC).", "Our DFT code, HSE06 single point with band energies (20 atoms, 36 k-points, bands at 1 k-point): 77 s on 16 vCPUs (AMD EPYC).", "Our DFT code, r²SCAN single point with band energies (20 atoms, 90 k-points, bands at 4 k-points): 28 s on 4 vCPUs (AMD EPYC).", "Our DFT code, r²SCAN DFPT Γ-point phonons, permittivity and Born charges with their ground state (20 atoms, 48 k-points, further k-points of its own for the field's response): 64 s on 16 vCPUs (AMD EPYC).", "pydefect, finite-size charge corrections, 12 runs: 2 to 3 s each on 4 vCPUs (AMD EPYC), summing to 29 s.", "Its runs, timed or not, include those on the perfect crystal, and any on an element, but not those behind its hull of competing phases."]}}